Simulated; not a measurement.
{"formula": "ScFeIn2", "space_group": "Cmcm", "property": "plasma frequency and Fermi velocity", "method": {"name": "r²SCAN", "program": "The DFT code and BoltzTraP2 26.3.1", "known_error": "In our tests on 28 metals, its plasma frequencies missed the measured ones by 13% in the median and were mostly too high, most of all in the magnets Fe and FeSn, at 1.7 and 2.6 times the measured."}, "notes": ["BoltzTraP2 interpolated the bands from 1540 irreducible k-points. The sums over the Fermi surface are at 300 K, without spin–orbit coupling. The plasma frequency is Drude's, unscreened. All electrons are taken to have one mean free path λ, which isn't calculated. Correlations that make electrons heavier are left out.", "These are the figures of the magnetic order that is given, and can change much with that order.", "The remaining notes are on the crystal's structure and ground state.", "r²SCAN puts the magnetic metals Cr, Fe and Co too low in energy beside many of their compounds, so one that has been made can seem unstable, most of all where that element is among its competing phases.", "r²SCAN can give a metal moments that are too large, or that the real one lacks, and can choose the wrong order."], "structure": {"cell": {"a": 4.163, "b": 10.377, "c": 7.422}, "sites": [["Sc", "4c", 0, 0.0745, 0.25], ["Fe", "4c", 0, 0.7852, 0.25], ["In", "8f", 0, 0.3642, 0.0492]], "relaxed_in": "r²SCAN", "starting_structure": "a guess, made by putting other elements into a known structure and scaling its cell"}, "values": {"plasma_frequency_eV": 3.57, "rms_fermi_velocity_1e5_m_per_s": 4.25, "resistivity_times_mean_free_path_1e-16_ohm_m2": 18.3, "lowest_plasma_frequency_eV": 3.26, "highest_plasma_frequency_eV": 3.79, "resistivity_times_mean_free_path_along_best_axis_1e-16_ohm_m2": 16.1, "resistivity_times_mean_free_path_along_worst_axis_1e-16_ohm_m2": 19.8, "spin_polarisation_of_current_percent": 30}, "ground_state": {"method": "r²SCAN", "program": "dft", "energy_above_hull_meV_per_atom": 208, "magnetic_order": "ferromagnetic"}, "notes_on_the_results": {"notes": ["The plasma frequency is 3.79 eV along a, 3.65 along c and 3.26 along b, with a root mean square of 3.57.", "The resistivity times λ is 16.1 × 10⁻¹⁶ Ω m² along a, 19.5 along b and 19.8 along c, with a harmonic mean of 18.3.", "The mean plasma frequency is 2.89 eV for the majority spin and 2.11 eV for the minority spin, which add in squares. In these sums the two spins have 0.18 and 0.36 states per eV and atom, with root-mean-square velocities of 5.98 and 3.06 × 10⁵ m/s. With one relaxation time, the current's spin polarisation is 30%, in favour of the majority spin."]}, "run_times": {"this_property": ["r²SCAN single point with band energies, 8 runs (8 atoms, 576 k-points, spin-polarised): from 19 s (bands at 102 k-points) to 42 s (bands at 770 k-points) on 16 vCPUs (AMD EPYC), summing to 3.8 min.", "BoltzTraP2, band interpolation and Boltzmann transport, 4 runs (8 atoms, 13 bands): from 8 s (102 irreducible k-points) to 27 s (1,540 irreducible k-points) on 4 vCPUs (AMD EPYC), summing to 59 s.", "Together these used 64 vCPU-minutes."]}}